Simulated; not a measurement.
{"material": "amorphous SiO₂/largely crystalline HfO₂ with an oxide layer of Te, at 10.9×10¹⁴ cations/cm²", "family": "thinner and thicker dipole layers between amorphous silica and largely crystalline hafnia", "design": {"dopant": "Te", "codopant": null, "share": 50, "cations": 12}, "added_cations_1e14_per_cm2": {"Te": 10.88}, "method": "Learned potentials made this structure. NEP89 quenched the two films, and PET-MAD relaxed them, and then, with every mass set to 25 u, melted the middle of the stack at 5000 K, held it at 3200 K for 4.5 ps, cooled it to 1400 K in 9 ps and then to 100 K, and relaxed it. r²SCAN at 500 eV (PAW, Γ point, dipole correction) then relaxed it for up to 12 steps, towards 0.12 eV/Å. Atoms tagged 0 stayed where the potentials put them, and those tagged 2 moved as one body. The undoped stacks' and crystalline oxides' values were calculated beforehand in the DFT code, with the same PAW files. A threshold shift is the vacuum step of a blank, which is the same stack with a layer of HfO₂, less this stack's. The blank's layer has as many cations as this one. What HSE06 adds to the blank is taken from a blank with eight. No cell was tested for whether bonds still join the silica to the hafnia.", "check_against_measurements": "At this dose the method failed its check. With La, Al and Y, mean shifts from the blank were 0.37 V off, where predicting no shift gives 0.29, though the three came out in the measured order. From the stack with no layer, which wasn't the check's zero, they were 0.20 V off. The measured values were interpolated or scaled from other doses, and the other elements and quantities are unchecked at this one. No measured shift was compared for Te.", "limits": "There is no silicon channel, gate metal or fixed charge, and the layer was put at the interface by hand. The potentials have no explicit long-range electrostatics. PET-MAD's energies favour large dipoles more than r²SCAN's do, so it probably exaggerates differences between layers. The slab's free faces can set its gap. The melt's height is fixed by an assumed volume for each oxide, which the added thickness mostly repeats.", "note": "This is one small glass. Its step scatters from glass to glass by 0.6 to 1.2 V, depending on the layer, so only the mean of many is a prediction. A state's shares are as the DFT code divides it among the atoms, and another division would give other shares.", "zero_of_the_shifts": "The blank only adds HfO₂ to HfO₂, which should shift nothing, yet its vacuum step lies 0.41 ± 0.05 V from that of the stack with no layer, for an unknown cause. So the zero of these shifts is unsure by about that much, and those from the blank were mostly more negative than the measured ones.", "threshold_shift_of_all_cells_V": {"mean": -0.941, "standard_error": 0.08, "cells": 128, "mean_from_the_stack_with_no_layer": -0.531}, "r2SCAN": {"vacuum_step_hafnia_less_silica_eV": -1.225, "slab_gap_eV": 3.204, "highest_filled_state_shares": {"O": 0.75, "Si": 0.0, "Hf": 0.02, "Te": 0.24}, "lowest_empty_state_shares": {"O": 0.45, "Si": 0.01, "Hf": 0.02, "Te": 0.52}, "threshold_shift_V": -0.821, "largest_force_left_eV_per_angstrom": 0.105, "dopants": {"Te": {"effective_coordination_number": 3.54, "oxygen_bond_angstrom": 1.954, "share_of_its_oxygens_on_Si": 0.32, "share_of_its_oxygens_on_Hf": 0.41}}, "Si_O_Si_bridges": 42, "oxygens_on_one_Si": 12, "O_O_bonds": 0}, "structure_from_the_learned_potentials": {"cell_angstrom": [10.5, 10.5, 32.0], "elements": "O O O O Si O O Si O O O Si O O Si O O Si O O O O O O O O O O Si O Si O Si O O Si O Si O O O O Si O Si O O Si O O Si Si Si O O Si O O O O O Si Si O Si Si O Si Si Si O O O O O O O O O O Hf Hf Hf Hf Hf O Hf O O Hf Hf O O O O O O O O Hf O O O Hf Hf O Hf O O Hf Hf O Hf O O Hf O O O O O O Hf O O Hf Hf Hf O O Hf Hf Hf O Hf O O O O O O O O O Te O Te Te O O O O O O O O O O Te O O O O O Te Te O O Te O O O Te Te Te Te O O Te O", "tags": "010000101011000010001100101101100111011101101010101010001111111000110110212121212221211122121222221122121221111222212111122112112111222211111221111111111111111111111111111111111111", "positions_angstrom": [[1.927, 1.31, 7.79], [8.132, 6.847, 9.957], [3.949, 4.829, 6.019], [0.362, 1.265, 5.67], [1.901, 1.433, 6.158], [4.692, 8.739, 5.535], [7.993, 5.838, 12.541], [2.369, 4.428, 6.149], [8.324, 9.312, 12.573], [0.579, 6.617, 7.593], [0.774, 9.755, 12.133], [7.606, 6.203, 14.098], [9.398, 4.539, 7.37], [5.057, 4.369, 8.22], [8.849, 8.543, 6.215], [2.846, 0.21, 5.643], [6.116, 7.185, 11.593], [0.757, 1.27, 8.907], [10.086, 7.746, 5.494], [2.122, 8.178, 6.014], [8.829, 1.12, 11.365], [6.754, 9.42, 18.919], [7.41, 8.107, 5.582], [7.438, 3.297, 8.596], [5.447, 2.565, 10.213], [5.612, 6.641, 6.829], [4.734, 8.008, 9.724], [2.196, 8.058, 10.765], [5.364, 5.053, 6.789], [6.541, 4.862, 10.481], [5.152, 1.088, 10.808], [6.166, 9.104, 7.653], [8.04, 3.655, 7.118], [1.655, 4.49, 11.505], [10.462, 4.976, 9.687], [8.786, 8.232, 9.413], [9.86, 1.13, 8.102], [0.797, 0.097, 13.496], [2.915, 3.059, 13.481], [0.768, 2.497, 9.946], [2.357, 2.89, 5.596], [7.924, 9.51, 9.976], [7.25, 6.158, 11.122], [6.804, 4.389, 6.308], [0.365, 3.818, 10.764], [1.598, 4.3, 7.605], [7.696, 4.938, 15.064], [5.981, 8.136, 6.346], [7.79, 6.353, 17.941], [1.528, 5.65, 5.394], [3.517, 1.56, 13.348], [9.491, 1.085, 6.515], [6.091, 3.775, 9.371], [8.904, 10.156, 6.063], [3.611, 9.394, 7.841], [0.962, 7.053, 6.076], [3.694, 6.143, 11.398], [1.157, 10.422, 9.693], [10.23, 8.307, 10.119], [3.858, 1.186, 11.787], [7.892, 3.04, 20.965], [7.851, 10.327, 11.385], [4.587, 7.515, 11.239], [8.875, 8.168, 7.789], [4.966, 9.235, 8.732], [0.256, 5.11, 8.108], [4.91, 1.522, 14.196], [9.164, 2.141, 12.601], [3.306, 9.262, 6.242], [1.005, 9.152, 10.652], [4.987, 0.118, 9.546], [8.444, 2.309, 6.295], [2.646, 6.619, 26.543], [7.913, 2.291, 13.616], [2.641, 1.37, 26.546], [9.686, 0.289, 22.985], [6.143, 9.059, 26.602], [9.623, 2.807, 22.73], [4.39, 1.409, 24.592], [0.833, 5.699, 20.941], [9.644, 5.248, 25.072], [4.394, 2.662, 26.176], [0.895, 7.911, 26.174], [0.899, 7.01, 22.506], [7.892, 7.912, 26.174], [2.734, 2.836, 22.464], [9.683, 9.515, 21.368], [8.124, 9.095, 16.819], [7.893, 1.412, 24.591], [0.894, 2.661, 26.175], [0.844, 1.719, 22.482], [2.644, 9.059, 26.606], [0.831, 1.284, 17.927], [0.895, 4.133, 24.786], [0.89, 1.41, 24.59], [2.644, 3.81, 26.604], [9.642, 6.616, 26.544], [7.891, 6.661, 24.589], [4.472, 0.268, 20.954], [2.79, 9.437, 21.176], [6.142, 6.618, 26.544], [9.644, 3.807, 26.597], [2.753, 7.965, 22.685], [2.646, 10.498, 25.077], [6.166, 9.584, 21.044], [6.143, 1.369, 26.546], [6.143, 5.248, 25.073], [10.422, 7.383, 18.11], [4.338, 4.26, 15.591], [8.535, 8.097, 18.536], [4.442, 1.624, 22.418], [7.893, 9.384, 24.786], [6.144, 10.498, 25.076], [9.644, 9.056, 26.597], [6.144, 3.81, 26.601], [7.857, 1.693, 22.496], [4.391, 6.659, 24.587], [6.133, 1.405, 18.831], [10.006, 5.035, 16.643], [8.204, 8.162, 20.643], [6.292, 8.124, 22.498], [4.393, 4.132, 24.787], [4.393, 7.91, 26.174], [4.518, 5.527, 21.06], [6.219, 9.357, 14.536], [7.894, 2.662, 26.175], [7.945, 6.903, 22.466], [6.201, 4.322, 21.197], [4.394, 9.382, 24.787], [0.815, 3.198, 20.952], [9.514, 4.288, 21.213], [4.545, 6.955, 22.425], [9.645, 10.497, 25.074], [0.897, 9.384, 24.788], [2.644, 5.247, 25.074], [7.893, 4.134, 24.785], [6.132, 0.286, 22.887], [9.703, 9.788, 19.161], [6.214, 5.578, 22.958], [9.619, 8.066, 22.817], [2.726, 5.84, 13.812], [9.644, 1.365, 26.547], [0.892, 6.658, 24.59], [9.632, 5.526, 22.907], [8.282, 4.577, 17.552], [6.371, 0.422, 11.647], [2.589, 4.32, 15.01], [9.805, 1.184, 19.081], [2.502, 9.679, 19.168], [9.445, 4.367, 19.09], [4.223, 8.486, 12.546], [5.982, 6.61, 14.185], [4.643, 2.875, 20.5], [7.945, 0.265, 21.059], [6.506, 2.507, 16.212], [4.46, 8.305, 20.836], [8.544, 7.493, 14.558], [10.446, 1.486, 13.387], [8.49, 9.404, 14.543], [6.277, 4.213, 19.006], [2.352, 0.491, 13.885], [3.595, 1.062, 17.352], [9.707, 3.5, 11.853], [0.03, 9.619, 14.576], [2.195, 10.395, 17.493], [4.87, 8.129, 14.345], [8.486, 1.144, 17.584], [7.85, 5.566, 20.984], [6.173, 3.098, 14.507], [2.508, 5.433, 22.855], [2.068, 6.043, 16.476], [6.052, 2.849, 22.663], [0.836, 5.745, 17.858], [2.416, 4.385, 21.188], [6.827, 0.156, 17.399], [1.912, 6.33, 12.05], [2.594, 0.287, 22.815], [0.566, 0.587, 20.846], [4.984, 2.879, 18.569], [0.928, 8.495, 21.09]]}, "structure_after_r2SCAN": {"cell_angstrom": [10.5, 10.5, 32.0], "elements": "O O O O Si O O Si O O O Si O O Si O O Si O O O O O O O O O O Si O Si O Si O O Si O Si O O O O Si O Si O O Si O O Si Si Si O O Si O O O O O Si Si O Si Si O Si Si Si O O O O O O O O O O Hf Hf Hf Hf Hf O Hf O O Hf Hf O O O O O O O O Hf O O O Hf Hf O Hf O O Hf Hf O Hf O O Hf O O O O O O Hf O O Hf Hf Hf O O Hf Hf Hf O Hf O O O O O O O O O Te O Te Te O O O O O O O O O O Te O O O O O Te Te O O Te O O O Te Te Te Te O O Te O", "tags": "010000101011000010001100101101100111011101101010101010001111111000110110212121212221211122121222221122121221111222212111122112112111222211111221111111111111111111111111111111111111", "positions_angstrom": [[1.927, 1.31, 7.79], [8.167, 6.819, 9.89], [3.949, 4.829, 6.019], [0.362, 1.265, 5.67], [1.901, 1.433, 6.158], [4.692, 8.739, 5.535], [8.183, 5.778, 12.455], [2.369, 4.428, 6.149], [8.45, 9.314, 12.439], [0.579, 6.617, 7.593], [0.966, 9.713, 12.116], [7.919, 6.219, 14.013], [9.398, 4.539, 7.37], [5.057, 4.369, 8.22], [8.849, 8.543, 6.215], [2.846, 0.21, 5.643], [6.262, 7.154, 11.626], [0.757, 1.27, 8.907], [10.086, 7.746, 5.494], [2.122, 8.178, 6.014], [8.881, 1.144, 11.268], [7.32, 9.449, 18.577], [7.41, 8.107, 5.582], [7.438, 3.297, 8.596], [5.456, 2.578, 10.223], [5.612, 6.641, 6.829], [4.827, 8.063, 9.792], [2.185, 7.976, 10.648], [5.364, 5.053, 6.789], [6.575, 4.851, 10.48], [5.201, 1.074, 10.756], [6.166, 9.104, 7.653], [8.04, 3.655, 7.118], [1.74, 4.513, 11.424], [10.471, 4.985, 9.684], [8.792, 8.234, 9.4], [9.86, 1.13, 8.102], [0.925, 0.113, 13.435], [3.124, 3.082, 13.326], [0.806, 2.503, 9.934], [2.357, 2.89, 5.596], [7.915, 9.516, 9.9], [7.361, 6.113, 11.09], [6.804, 4.389, 6.308], [0.423, 3.835, 10.743], [1.598, 4.3, 7.605], [8.236, 5.019, 15.026], [5.981, 8.136, 6.346], [8.33, 6.382, 17.499], [1.528, 5.65, 5.394], [3.619, 1.562, 13.26], [9.491, 1.085, 6.515], [6.095, 3.779, 9.369], [8.904, 10.156, 6.063], [3.611, 9.394, 7.841], [0.962, 7.053, 6.076], [3.81, 6.118, 11.23], [1.147, 10.41, 9.677], [10.212, 8.321, 10.143], [3.906, 1.087, 11.73], [8.55, 3.102, 20.509], [7.912, 10.338, 11.306], [4.74, 7.464, 11.266], [8.875, 8.168, 7.789], [4.966, 9.235, 8.732], [0.256, 5.11, 8.108], [5.065, 1.512, 14.072], [9.23, 2.128, 12.531], [3.306, 9.262, 6.242], [1.033, 9.118, 10.617], [5.023, 0.156, 9.468], [8.444, 2.309, 6.295], [3.29, 6.696, 26.122], [7.986, 2.254, 13.548], [3.286, 1.447, 26.125], [10.344, 0.363, 22.558], [6.788, 9.136, 26.181], [10.263, 2.887, 22.31], [5.035, 1.486, 24.171], [1.475, 5.771, 20.545], [10.289, 5.325, 24.651], [5.039, 2.74, 25.755], [1.54, 7.988, 25.753], [1.53, 7.089, 22.098], [8.537, 7.989, 25.752], [3.362, 2.931, 22.068], [10.302, 9.577, 20.956], [8.642, 9.083, 16.489], [8.538, 1.489, 24.17], [1.539, 2.738, 25.754], [1.477, 1.789, 22.05], [3.289, 9.137, 26.184], [1.434, 1.176, 17.41], [1.54, 4.21, 24.365], [1.534, 1.488, 24.169], [3.289, 3.888, 26.182], [10.287, 6.693, 26.123], [8.536, 6.739, 24.168], [5.095, 0.315, 20.561], [3.442, 9.482, 20.775], [6.787, 6.696, 26.123], [10.289, 3.884, 26.176], [3.396, 8.035, 22.279], [3.291, 10.575, 24.656], [6.794, 9.64, 20.687], [6.788, 1.447, 26.125], [6.788, 5.325, 24.652], [10.984, 7.369, 17.861], [4.567, 4.123, 15.43], [9.092, 8.09, 18.183], [5.081, 1.709, 21.993], [8.538, 9.462, 24.365], [6.788, 10.576, 24.655], [10.289, 9.133, 26.176], [6.789, 3.887, 26.18], [8.503, 1.772, 22.069], [5.036, 6.737, 24.166], [6.685, 1.45, 18.535], [10.609, 5.125, 16.263], [8.804, 8.212, 20.264], [6.925, 8.189, 22.132], [5.038, 4.21, 24.365], [5.038, 7.987, 25.753], [5.155, 5.575, 20.654], [6.284, 9.197, 14.573], [8.539, 2.74, 25.753], [8.573, 6.96, 22.058], [6.835, 4.371, 20.769], [5.038, 9.46, 24.366], [1.463, 3.276, 20.534], [10.151, 4.363, 20.79], [5.183, 7.006, 22.015], [10.29, 10.575, 24.653], [1.542, 9.461, 24.366], [3.289, 5.325, 24.652], [8.538, 4.212, 24.364], [6.771, 0.367, 22.47], [10.288, 9.809, 18.746], [6.856, 5.636, 22.538], [10.241, 8.138, 22.411], [3.067, 5.783, 13.658], [10.289, 1.443, 26.126], [1.538, 6.736, 24.168], [10.27, 5.599, 22.482], [8.859, 4.644, 17.024], [6.428, 0.422, 11.588], [2.792, 4.353, 14.902], [10.44, 1.188, 18.613], [3.11, 9.637, 18.76], [10.138, 4.596, 18.654], [4.297, 8.295, 12.631], [6.277, 6.458, 14.2], [5.261, 2.922, 20.158], [8.578, 0.332, 20.648], [6.682, 2.598, 16.102], [5.112, 8.35, 20.439], [8.816, 7.543, 14.348], [10.531, 1.459, 13.277], [8.689, 9.435, 14.427], [6.79, 4.254, 18.576], [2.456, 0.542, 13.878], [4.217, 0.94, 16.949], [9.789, 3.507, 11.844], [0.16, 9.648, 14.526], [2.823, 10.292, 17.067], [5.043, 7.882, 14.409], [9.01, 1.141, 17.195], [8.478, 5.627, 20.562], [6.2, 3.075, 14.38], [3.162, 5.513, 22.428], [2.616, 5.952, 16.259], [6.72, 2.919, 22.256], [1.319, 5.694, 17.688], [3.067, 4.446, 20.772], [7.317, 0.227, 17.124], [2.083, 6.321, 11.98], [3.206, 0.371, 22.379], [1.14, 0.682, 20.378], [5.533, 2.915, 18.184], [1.56, 8.585, 20.711]]}, "run_times": ["melt and quench of 2 cells with the learned potential PET-MAD, 64 runs (180 atoms): 2,871 to 10,060 s each on 4 vCPUs (AMD EPYC, Intel Xeon).", "r²SCAN relaxation, 128 runs (180 atoms): 181 to 1,734 s each on 16 vCPUs (AMD EPYC, Intel Xeon).", "HSE06 single point, 4 runs (180 atoms): 1,315 to 2,470 s each on 16 vCPUs (Intel Xeon)."]}